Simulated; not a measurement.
{"formula": "MgZn2S3", "space_group": "Imm2", "property": "point defect", "of": {"defect": "Zn on Mg's site"}, "method": {"name": "r²SCAN supercell at one k-point, searched from several starting structures in PBEsol, corrected for its size, and set against HSE06's band edges", "program": "VASP 6.6.1, with our DFT code for the band edges and the permittivity, and pydefect 0.10.1 for the correction", "known_error": "This sort of defect wasn't checked systematically, but donors' levels deeper than 0.1 eV were 0.4 eV from measured ones on average, and anion vacancies' 0.6 eV; formation energies were 0.5 eV off for Schottky and Frenkel pairs, nearly all in halides, and a like calculation of neutral oxygen vacancies was 0.8 eV off."}, "notes": ["Charges from +2 to −2 were calculated, in a supercell of 48 atoms whose images lie 9.5 Å apart. There, at one mean-value k-point, away from Γ, VASP relaxed 18 defect structures with PBEsol, and then, with r²SCAN, the best at each charge that the defect held. A relaxation stops, often at its first step in the second functional, once it is predicted to gain under 4 meV more in the first or 8 meV in the second, and that gain is counted. One that runs out of steps may have up to 50 meV left. The size correction (after Kumagai and Oba) uses a static permittivity of 7.7 to 7.9 by axis.", "An electron that might trap itself beside it wasn't sought. Only the nearest neighbours are listed, so longer bonds may be left out. HSE06 often makes so wide a gap too narrow, by a few tenths of an eV or, in the widest, by over 2 eV, so levels may lie further from one edge or both than is given, and one just inside the true gap may be missed. The edges' error also passes into the formation energies of charged states, and of those with a shallow or localised carrier.", "The remaining notes are on the crystal's structure and ground state.", "The gap in r²SCAN is typically 20 to 30% too narrow, by our tests."], "caution": "Some of these results are doubtful; see the notes after them.", "structure": {"cell": {"a": 3.869, "b": 11.63, "c": 5.489}, "sites": [["Mg", "2a", 0, 0, 0], ["Zn", "4d", 0, 0.3315, 0.001], ["S", "2b", 0, 0.5, 0.2335], ["S", "4d", 0, 0.1716, 0.2585]], "relaxed_in": "r²SCAN", "starting_structure": "a calculated one from the Alexandria database"}, "values": {"host_band_gap_eV": 3.69, "stable_charges": [0], "transition_levels": [], "formation_energy_with_fermi_level_at_valence_band_top_eV": {"0": -0.06}, "formation_energy_with_fermi_level_in_mid_gap_eV": -0.06, "growth_for_these_energies": {"favours_the_defect": "most", "chemical_potentials_from_elements_at_0_K_eV": {"Zn": 0.0, "Mg": -1.39}, "in_equilibrium_with": ["the phases into which the crystal would decompose, in its place", "solid MgS from the Materials Project", "solid ZnS from the Materials Project"]}}, "ground_state": {"method": "r²SCAN", "program": "our DFT code", "energy_above_hull_meV_per_atom": 21, "magnetic_order": "none"}, "notes_on_the_results": {"notes": ["Aligned by the mean electrostatic potential, HSE06's valence-band top lies 0.46 eV below r²SCAN's, and its conduction-band bottom 0.14 eV above r²SCAN's, whose gap is 3.09 eV with the supercell's settings. Unless it is said below, a deep level stays put while those edges move, so its depth changes by that edge's shift.", "The defect is neutral at every Fermi level, with no level in the gap.", "At a charge of 0, it has 4 S at 2.35 to 2.37 Å, where Mg had 4 S at 2.44 Å.", "These energies put the crystal 21 meV per atom above its competing phases of other formulas, which is within the functional's error, so it is taken as level with them, which narrows the chemical potentials' range or fixes them.", "With the Fermi level at the valence-band top, the formation energy is 0.98 eV at a charge of +2 and 8.73 eV at −2. By these runs those charges are never stable, and in a larger cell the defect may not keep them.", "When neutral it costs about nothing, so it mixes freely with the host.", "Another form of this crystal is 4 meV per atom lower, so this one may be unstable to a distortion that this supercell can't hold."]}, "run_times": {"this_property": ["Our DFT code, r²SCAN single point (6 atoms, 72 k-points): 8 s on 4 vCPUs (AMD EPYC).", "Our DFT code, HSE06 single point (6 atoms, 48 k-points): 18 s on 16 vCPUs (AMD EPYC).", "Our DFT code, r²SCAN single point with band energies (6 atoms, 144 k-points, bands at 4 k-points): 8 s on 4 vCPUs (AMD EPYC).", "Our DFT code, r²SCAN DFPT Γ-point phonons, permittivity and Born charges with their ground state (6 atoms, 72 k-points, further k-points of its own for the field's response): 30 s on 4 vCPUs (AMD EPYC).", "pydefect, finite-size charge corrections, 19 runs: 1 to 2 s each on 4 vCPUs, summing to 36 s.", "Its runs, timed or not, include those on the perfect crystal, and any on an element, but not those behind its hull of competing phases."]}}